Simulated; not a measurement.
{"formula": "KCaF3", "space_group": "Pm-3m", "property": "Bader charges", "method": {"name": "r²SCAN, with Bader's analysis of the density", "program": "our DFT code", "known_error": "In our tests on over 100 crystals, our DFT code's and VASP's mean charges of an element differed by 0.01 e in the median, and by about 0.3 e at most, in perchlorates, where our DFT code's match a calculation with all the electrons."}, "notes": ["A Bader charge is not an oxidation state: in a salt it's usually smaller, and in an alloy it also counts how the atoms share the space.", "Our own script averages the atoms' charges, and gives any maximum of the density on a bond between two like atoms of a non-metal or metalloid to those atoms.", "The remaining notes are on the crystal's structure and ground state.", "A real form can lie above another if it is made at high pressure or temperature. DFT can also misrank two forms, as r²SCAN puts rutile above anatase, and hcp Co above bcc.", "The gap of a halide in r²SCAN is typically 25 to 35% too narrow, by our tests."], "caution": "The crystal's structure or ground state is in some doubt; see the notes after the results.", "structure": {"cell": {"a": 4.416}, "sites": [["K", "1a", 0, 0, 0], ["Ca", "1b", 0.5, 0.5, 0.5], ["F", "3c", 0, 0.5, 0.5]], "relaxed_in": "r²SCAN", "starting_structure": "a calculated one from the Materials Project"}, "values": {"mean_charges_e": {"K": 0.91, "Ca": 1.65, "F": -0.85}, "mean_basin_volumes_Å3": {"K": 21.8, "Ca": 11.1, "F": 17.8}}, "ground_state": {"method": "r²SCAN", "program": "our DFT code", "energy_above_hull_meV_per_atom": 30, "magnetic_order": "none"}, "notes_on_the_results": {"notes": ["The remaining notes are on the crystal's structure and ground state.", "Another structure of this formula, one from the Materials Project in space group Pnma, lies 29 meV per atom below the crystal."]}, "run_times": {"this_property": ["Our DFT code, r²SCAN single point with Bader charges (5 atoms, 500 k-points): 3 s on 4 vCPUs (AMD EPYC)."]}}